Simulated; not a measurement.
{"compound": "Gd(bipy)(hfac)3", "formula": "C25H11F18GdN2O6", "g_per_mol": 934.6, "ligands_with_charges_guessed_from_their_bond_lengths": {"bipy": "c1ccnc(c1)-c1ccccn1, bound by 2 N in the start", "hfac": "FC(F)(F)C(=O)C=C([O-])C(F)(F)F, bound by 2 O in the start"}, "crystal": "This packing is hypothetical. The start is the measured structure of Tb(bipy)(hfac)3 (at 113 K, Ya-Li Wang et al., 2013, doi:10.1021/ic400006n; COD 4335318), with its Tb replaced by Gd. A real crystal of the compound, if there is one, may pack or join in another way, which would probably make it less volatile. Some of its sites were disordered, and only one of each was kept. As it's used here, it's in P-1 and is made of molecules, with 4 C25H11F18GdN2O6 in a primitive cell.", "method": "Plane-wave PAW DFT in VASP 6.6.1, at 520 eV, without spin–orbit coupling. rev-vdW-DF2 relaxed the crystal, with its cell and in its starting symmetry unless a mode at Γ proved clearly unstable, and the free molecule. r²SCAN-D4, r²SCAN+rVV10 and, in all but the dearest crystals, PBE0-D4 are single points on those structures. The compound is taken to stay this crystal and to evaporate whole: melting, other crystal forms, the loss of a ligand and decomposition weren't calculated, so a value doesn't show that it can be sublimed. Each molecule is in a cube that keeps it over 9 Å from its images, with a dipole correction. The crystal's k-mesh is 2×1×1 for its energies, in a primitive cell of 11.8×15.7×17.6 Å, and repeats over at least 10.5 Å for its relaxation. PBE0's exact exchange is cut off at 7 Å in both phases. No larger or smaller molecule was tried in the vapour. Its vibrations weren't calculated, so it has no vapour pressure, and the crystal's stability is untested.", "known_errors": ["In a check against measurements, rev-vdW-DF2 met our marks for enthalpies and temperatures, but missed our mark for changes between like compounds. They're mostly halides, carbonyls, cyclopentadienyls and β-diketonates, with no amide or alkoxide. Some vibrations, single points and gases' shapes were redone after its first scores.", "On 69 measured crystals the enthalpy's mean error was 13% in rev-vdW-DF2, 13% in r²SCAN-D4, 19% in r²SCAN+rVV10 and 11% in PBE0-D4, with biases of +8%, +3%, +17% and +3%. Part of that is the measurements', as two of one compound differ by 13% on average, in the 39 that have several. In rev-vdW-DF2 the change between 92 like pairs was off by 14 kJ/mol (81% of its mean size), with the right sign in 40 of the 53 changes of 10 kJ/mol or more.", "On 29, the kelvins at which a measured pressure is reached were off by 8%, 12%, 8% and 12%, in that order of methods, and the pressures by a mean 1.0, 1.6, 1.0 and 1.7 powers of ten. For the 16 metal-organics, hypothetical packings included, log10 of the calculated pressure over the measured one averaged +1.2, +1.9, +0.1 and +2.4, and 9 M(acac)3's entropies of sublimation were 12 to 20% too high, which r²SCAN+rVV10's high enthalpies offset.", "Hypothetical packings were off by 24% in 25 enthalpies and 15% in 6 temperatures, in rev-vdW-DF2. The worst temperature, ZrBr4's, was off by -44%.", "A second DFT program, our DFT code, repeated 44 early crystals' static energies on the same structures. It differed by a mean 1.5% in r²SCAN+rVV10, but was always lower in rev-vdW-DF2: by 4 to 7% for compounds with carbon, and by up to 18% for halides.", "In small crystals, 680 eV (six tested) or finer grids (five) moved the static energies by 0.6% at most. Another 3 Å on the least vacuum and the mesh's least repeat (eleven) moved them by up to 0.3%, or 2% in SbI3. A larger cell for the vibrations moved six crystals' entropies by up to 1.6%, and their lowest optical modes by up to 7%, but in 39 whose first cell had forces of over 0.04 eV/Å it moved the entropy by up to 6%, and in 17 of those a low mode by 10 to 58%. ", "For a random 30 early molecules of over 35 atoms, a longer search of the gas's shapes, from another seed, gained at most 0.6 kJ/mol (0.3% of the static energy). "], "spin": {"net_unpaired_electrons": "0", "about": "No other spin of the crystal's own molecule was calculated. The 4f shell of Gd is held in the core, and isn't counted."}, "sublimation": [{"change": "Gd(bipy)(hfac)3, crystal → Gd(bipy)(hfac)3, gas", "static_energy_kJ_per_mol": {"rev-vdW-DF2": 166.8, "r²SCAN-D4": 163.0, "r²SCAN+rVV10": 198.1, "PBE0-D4": 145.7, "range": "52.4 kJ/mol, 31% of their mean size"}, "enthalpy_at_298_K_kJ_per_mol_guessed_as_2RT_less": {"rev-vdW-DF2": 161.8, "r²SCAN-D4": 158.0, "r²SCAN+rVV10": 193.1, "PBE0-D4": 140.7, "range": "52.4 kJ/mol, 32% of their mean size"}}], "parts_of_the_first_static_energy_kJ_per_mol": {"parting_the_rigid_molecules_in_rev-vdW-DF2": 183.1, "their_relaxing_in_the_gas_in_rev-vdW-DF2": -16.3, "the_D4_term_of_r²SCAN-D4": 105.6, "the_D4_term_of_PBE0-D4": 172.9}, "in_rev-vdW-DF2": {"mean_bonds_Å": {"relaxed_crystal": {"Gd–O": 2.368, "Gd–N": 2.529}, "gas": {"Gd–O": 2.35, "Gd–N": 2.542}}, "crystal": {"density_g_per_cm3": 2.075, "short_contacts_between_molecules_Å": {"F···H": 2.38, "F···C": 3.01, "N···C": 3.25, "Gd···F": 4.25}, "space_group": "P-1", "hall_symbol": "-P 1", "cell_Å_and_degrees": [11.803, 15.662, 17.62, 78.435, 77.239, 72.035], "fractional_sites": "Gd 0.0248 0.2390 0.9858; Gd 0.5303 0.2584 0.4672; F 0.5450 0.1196 0.9043; F 0.4457 0.0416 0.8676; F 0.4276 0.1843 0.8161; F 0.2116 0.2468 0.2008; F 0.2663 0.0978 0.2171; F 0.4012 0.1729 0.1644; F 0.8721 0.4417 0.6978; F 0.9873 0.3026 0.6888; F 0.0616 0.4047 0.7136; F 0.5685 0.3336 0.8850; F 0.5609 0.4075 0.9807; F 0.6032 0.2588 0.0008; F 0.9698 0.0458 0.8065; F 0.8116 0.0087 0.8805; F 0.7972 0.1507 0.8285; F 0.7971 0.0975 0.2150; F 0.6559 0.1202 0.1445; F 0.7803 0.9844 0.1660; F 0.1274 0.2540 0.4454; F 0.0833 0.3918 0.4755; F 0.0760 0.3729 0.3564; F 0.4026 0.3796 0.1562; F 0.5200 0.4475 0.1870; F 0.5870 0.3028 0.1738; F 0.9352 0.0319 0.3531; F 0.9343 0.1711 0.2982; F 0.0460 0.1019 0.3887; F 0.7706 0.0855 0.6966; F 0.9093 0.1579 0.6464; F 0.7223 0.2345 0.6860; F 0.8749 0.3458 0.4796; F 0.7957 0.4794 0.4153; F 0.8031 0.4657 0.5407; F 0.4878 0.3656 0.7399; F 0.3124 0.3862 0.7059; F 0.3869 0.5019 0.6928; O 0.2261 0.1710 0.9275; O 0.1440 0.1896 0.0858; O 0.0085 0.3207 0.8578; O 0.8152 0.3008 0.9801; O 0.9843 0.1398 0.9167; O 0.9285 0.1426 0.0801; O 0.3275 0.3192 0.4519; O 0.5268 0.3205 0.3319; O 0.7262 0.1754 0.4085; O 0.6454 0.1930 0.5685; O 0.6464 0.3605 0.4551; O 0.4395 0.3522 0.5665; N 0.1221 0.3649 0.9739; N 0.9428 0.3398 0.0916; N 0.4042 0.1677 0.5677; N 0.4867 0.1326 0.4191; C 0.2662 0.4764 0.9731; C 0.8916 0.4112 0.2319; C 0.2808 0.4333 0.9083; C 0.8233 0.3584 0.2198; C 0.1775 0.4640 0.0378; C 0.9845 0.4288 0.1725; C 0.3504 0.1582 0.0225; C 0.8023 0.3481 0.8438; C 0.8425 0.0717 0.0076; C 0.2066 0.3784 0.9113; C 0.8525 0.3240 0.1488; C 0.1059 0.4078 0.0368; C 0.0085 0.3923 0.1025; C 0.3279 0.1544 0.9487; C 0.2550 0.1748 0.0862; C 0.9245 0.3455 0.8176; C 0.7574 0.3246 0.9232; C 0.9061 0.0958 0.9335; C 0.8578 0.0986 0.0750; C 0.4382 0.1252 0.8841; C 0.2848 0.1729 0.1677; C 0.9621 0.3743 0.7285; C 0.6215 0.3305 0.9470; C 0.8717 0.0734 0.8619; C 0.7735 0.0744 0.1515; C 0.2041 0.1190 0.6619; C 0.4133 0.0137 0.3552; C 0.2671 0.1639 0.6909; C 0.5058 0.0507 0.3132; C 0.2452 0.0962 0.5863; C 0.3586 0.0364 0.4297; C 0.3220 0.3487 0.3142; C 0.8519 0.1473 0.5056; C 0.5884 0.4221 0.5764; C 0.3663 0.1869 0.6416; C 0.5395 0.1099 0.3473; C 0.3464 0.1207 0.5405; C 0.3972 0.0961 0.4606; C 0.2727 0.3360 0.3943; C 0.4449 0.3430 0.2897; C 0.8282 0.1499 0.4305; C 0.7581 0.1694 0.5688; C 0.6630 0.4014 0.5052; C 0.4827 0.3939 0.6021; C 0.1377 0.3401 0.4178; C 0.4882 0.3680 0.2009; C 0.9374 0.1144 0.3669; C 0.7915 0.1621 0.6500; C 0.7846 0.4246 0.4855; C 0.4153 0.4125 0.6855; H 0.3228 0.5198 0.9731; H 0.8729 0.4388 0.2869; H 0.3484 0.4418 0.8565; H 0.7492 0.3430 0.2645; H 0.1644 0.4984 0.0884; H 0.0384 0.4702 0.1812; H 0.4429 0.1450 0.0314; H 0.7412 0.3683 0.8012; H 0.7776 0.0334 0.0130; H 0.2141 0.3435 0.8617; H 0.8027 0.2814 0.1369; H 0.1245 0.1013 0.6979; H 0.3844 0.9670 0.3304; H 0.2400 0.1813 0.7505; H 0.5510 0.0342 0.2549; H 0.1975 0.0604 0.5631; H 0.2873 0.0067 0.4636; H 0.2632 0.3653 0.2707; H 0.9449 0.1277 0.5152; H 0.6152 0.4571 0.6140; H 0.4177 0.2224 0.6617; H 0.6117 0.1407 0.3168"}, "gas": {"Gd(bipy)(hfac)3": {"search": "The learned potential OrbMol-v2 relaxed 16 shaken starts, with any groups turned, and no other isomer tried. DFT relaxed the shape that it has in the crystal's start, and the potential's lowest. They ended within 0.3 kJ/mol.", "ligand_atoms_at_bonding_distance": "Gd has 2 N and 6 O", "dipole_D": 10.62, "structure_Å": "Gd 0.012 0.020 0.152; F 5.350 1.137 2.057; F 4.973 0.823 -0.082; F 4.178 2.611 0.920; F 0.410 -0.548 4.993; F 1.317 -2.479 4.465; F 2.570 -0.858 5.258; F 1.437 3.580 -2.953; F -0.088 4.705 -1.842; F -0.476 4.074 -3.912; F -3.748 0.734 -4.158; F -4.463 -0.057 -2.238; F -3.069 -1.238 -3.460; F 0.697 -2.736 -4.834; F 0.497 -0.555 -4.652; F 2.389 -1.538 -4.114; F -0.911 -4.932 0.531; F -2.747 -4.018 -0.264; F -1.480 -5.259 -1.563; O 2.286 0.524 0.403; O 0.719 -0.862 2.244; O 0.088 1.995 -1.106; O -1.888 0.025 -1.237; O 0.847 -0.781 -1.890; O -0.571 -2.237 0.033; N -0.104 1.949 1.817; N -1.975 0.036 1.724; C 0.216 3.707 3.947; C -3.815 -0.429 3.758; C 1.007 3.833 2.807; C -3.866 -1.170 2.580; C -0.751 2.707 3.996; C -2.844 0.559 3.895; C 2.894 0.040 2.668; C -1.546 1.768 -2.840; C -0.186 -2.913 -2.232; C 0.812 2.928 1.766; C -2.921 -0.905 1.591; C -0.900 1.839 2.906; C -1.934 0.778 2.855; C 3.096 0.544 1.375; C 1.704 -0.627 2.998; C -0.474 2.379 -2.172; C -2.180 0.640 -2.304; C 0.542 -1.774 -2.611; C -0.672 -3.057 -0.928; C 4.422 1.271 1.068; C 1.516 -1.138 4.443; C 0.101 3.693 -2.739; C -3.378 0.028 -3.056; C 1.038 -1.663 -4.068; C -1.449 -4.337 -0.564; H 0.344 4.385 4.792; H -4.526 -0.614 4.564; H 1.768 4.608 2.719; H -4.614 -1.947 2.423; H -1.381 2.607 4.878; H -2.798 1.148 4.810; H 3.676 0.147 3.414; H -1.916 2.201 -3.764; H -0.364 -3.700 -2.959; H 1.405 2.980 0.850; H -2.911 -1.466 0.656"}}}, "run_times": ["r²SCAN single point on a molecule, to choose its spin, in VASP (63 atoms): 244 s on 16 vCPUs (Intel Xeon).", "rev-vdW-DF2 relaxation of a crystal and its cell in VASP (252 atoms): 4,211 s on 32 vCPUs (Intel Xeon).", "single points on a crystal, up to r²SCAN+rVV10, in VASP (252 atoms): 1,438 s on 32 vCPUs (AMD EPYC).", "single points on a crystal, up to PBE0, in VASP (252 atoms): 12,978 s on 32 vCPUs (Intel Xeon).", "rev-vdW-DF2 single point on a molecule in its crystal's shape, in VASP, 2 runs (63 atoms): 460 to 531 s each on 16 vCPUs (AMD EPYC, Intel Xeon).", "a search of a molecule's shapes, with the learned potential OrbMol-v2 (63 atoms): 129 s on 8 vCPUs (AMD EPYC).", "rev-vdW-DF2 relaxation of a molecule in VASP, 2 runs (63 atoms): 5,723 to 9,233 s each on 16 vCPUs (AMD EPYC, Intel Xeon).", "single points on a molecule, up to r²SCAN+rVV10, in VASP (63 atoms): 1,488 s on 16 vCPUs (Intel Xeon).", "single points on a molecule, up to PBE0, in VASP (63 atoms): 3,285 s on 16 vCPUs (Intel Xeon)."]}